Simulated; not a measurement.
{"formula": "SrCa3Pd8", "space_group": "R3m", "property": "Bader charges", "method": {"name": "r²SCAN, with Bader's analysis of the density", "program": "our DFT code", "known_error": "In our tests on over 100 crystals, our DFT code's and VASP's mean charges of an element differed by 0.01 e in the median, and by about 0.3 e at most, in perchlorates, where our DFT code's match a calculation with all the electrons."}, "notes": ["A Bader charge is not an oxidation state: in a salt it's usually smaller, and in an alloy it also counts how the atoms share the space.", "Our own script averages the atoms' charges, and gives any maximum of the density on a bond between two like atoms of a non-metal or metalloid to those atoms.", "Electrons between the atoms, as in an electride, count as an atom's unless the density has a maximum there."], "structure": {"cell": {"a": 5.457, "c": 26.739}, "sites": [["Sr", "3a", 0, 0, 0], ["Ca", "3a", 0, 0, 0.1259], ["Ca", "3a", 0, 0, 0.499], ["Ca", "3a", 0, 0, 0.623], ["Pd", "3a", 0, 0, 0.3119], ["Pd", "3a", 0, 0, 0.8122], ["Pd", "9b", 0.1664, 0.8336, 0.3966], ["Pd", "9b", 0.1673, 0.8327, 0.8944]], "relaxed_in": "r²SCAN", "starting_structure": "a calculated one from the Alexandria database"}, "values": {"mean_charges_e": {"Sr": 1.32, "Ca": 1.38, "Pd": -0.68}, "mean_basin_volumes_Å3": {"Sr": 17.5, "Ca": 13.7, "Pd": 21.4}}, "ground_state": {"method": "r²SCAN", "program": "our DFT code", "energy_above_hull_meV_per_atom": 5, "magnetic_order": "none"}, "run_times": {"this_property": ["Our DFT code, r²SCAN single point with Bader charges (12 atoms, 500 k-points): 62 s on 4 vCPUs (AMD EPYC)."]}}